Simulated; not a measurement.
{"formula": "NbMnNiIr", "space_group": "Pmmm", "property": "magnetocrystalline anisotropy and orbital moments", "method": {"name": "r²SCAN with spin–orbit coupling, in the projected form, by second variation, summed by tetrahedra", "program": "dft", "known_error": "On 20 ferromagnetic metals in our tests, given their measured structures and orders, it had the measured easy direction for 16 and the anisotropy constant within a factor of two for 10, but another order can reverse its sign. r²SCAN has no unique form for spins that can tilt. On 60 random magnets with small cells, in the DFT code but with smearing, older PAW data and coarser k-meshes, the spin–orbit part in its multicollinear form, which we trust less, differed from the projected form's by a median of 21%, and had the other sign for 6. In the projected form, second variation came within 10% of self-consistent runs for 56 of the 58 of those that had both."}, "notes": ["The anisotropy field is 2K/M, the magnetic hardness is √(K/μ₀M²), and the bound on the energy product is for a coercivity as large as that field.", "With so heavy an element, second variation can be a third off a self-consistent result.", "The anisotropy is for 0 K, and includes the dipolar energy. We haven't tested the orbital moments against measurements.", "The remaining notes are on the crystal's structure and ground state.", "r²SCAN can give a metal moments that are too large, or that the real one lacks, and can choose the wrong order."], "structure": {"cell": {"a": 3.807, "b": 3.883, "c": 3.74}, "sites": [["Nb", "1a", 0, 0, 0], ["Mn", "1f", 0.5, 0.5, 0], ["Ni", "1g", 0, 0.5, 0.5], ["Ir", "1d", 0.5, 0, 0.5]], "relaxed_in": "r²SCAN", "starting_structure": "a calculated one from the Alexandria database"}, "values": {"anisotropy_constant_MJ_per_m3": 1.94, "anisotropy_energy_meV_per_magnetic_atom": 0.67, "easy_axis": "a", "hard_axis": "b", "direction_is_clear_of_the_k_point_error": true, "anisotropy_field_T": 8.3, "magnetic_hardness_parameter": 2.66, "bound_on_the_energy_product_kJ_per_m3": 68, "spin_magnetisation_T": 0.59, "orbital_moments_μB": {"spins along a": {"Nb": -0.011, "Mn": 0.039, "Ni": 0.003, "Ir": -0.001}, "spins along c": {"Nb": -0.017, "Mn": 0.031, "Ni": -0.004, "Ir": 0.03}}}, "ground_state": {"method": "r²SCAN", "program": "dft", "energy_above_hull_meV_per_atom": 75, "magnetic_order": "ferromagnetic"}, "notes_on_the_results": {"notes": ["Spin–orbit coupling is added to the collinear state by second variation. In r²SCAN the spin moments within atomic spheres are Nb −0.50, Mn 3.24, Ni 0.14, Ir 0.11 μB. The magnetic atoms are taken to be those of Mn.", "The easiest direction is a. Spins along c cost 0.67 meV per magnetic atom more, and along b, the hardest, 1.28. The barrier between the first two is K = 1.94 MJ/m³, to within about 0.10 from the k-points and how they are summed.", "In meV per magnetic atom, the energy along c less that along a is made of +0.73 from spin–orbit coupling in second variation with smearing, −0.03 from removing the smearing and −0.03 from the dipolar fields between the atoms (without a sample's shape). Half the change in each element's spin–orbit energy is Nb +0.06, Mn +0.13, Ni +0.05, Ir +0.43. That splits what two elements cause together equally between them, and would add up to the first part if second order were exact.", "Orbital moments are means over a site's atoms, projected on orthogonalised (Löwdin) atomic orbitals, in second variation, and positive where parallel to the atom's spin.", "The dipolar part is summed over the spin density of the run without spin–orbit coupling. It leaves out each atom's field on itself, taking an atom to be all the points that lie nearest to it. With touching spheres as the atoms, it would be −0.04 meV per magnetic atom, in place of −0.03.", "In its projected form, r²SCAN sees the spin density only along the direction that is being tested, so a tilt of the spins away from that direction has no exchange field.", "The finest k-mesh has 18,522 points. The directions' energies are summed on it by tetrahedra, which have no smearing but converge more slowly with the k-mesh. The density, the spin and orbital moments and the elements' shares have a Gaussian smearing of 0.1 eV. The PAW data and the cutoff, of 627 eV, are the defaults of the DFT code."]}, "run_times": {"this_property": ["r²SCAN single point (4 atoms, 686 k-points, spin-polarised): 19 s on 4 vCPUs (Intel Xeon).", "NumPy and SciPy, dipolar sum over the spin density: 1 s on 4 vCPUs (Intel Xeon).", "r²SCAN single point with force-theorem magnetic anisotropy, continued from the converged state, 2 runs (4 atoms, 686 k-points, spin-polarised): 2.4 min (5,488-point k-mesh for the non-self-consistent bands) and 5.4 min (18,522-point k-mesh for the non-self-consistent bands) on 4 vCPUs (Intel Xeon).", "Together these used 33 vCPU-minutes."]}}